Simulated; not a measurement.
{"formula": "Ba2GaGeN", "space_group": "P2_1/m", "property": "point defect", "of": {"defect": "N vacancy"}, "method": {"name": "HSE06 supercell at one k-point, with the atoms held where r²SCAN+rVV10 left them after a search in PBEsol, and corrected for its size", "program": "VASP 6.6.1, with our DFT code for the band gap and the permittivities, and pydefect 0.10.1 for the correction", "known_error": "Seven anion vacancies' levels were 0.5 eV from measured ones on average; those tests had no host whose gap r²SCAN closes."}, "notes": ["A shallow level's depth isn't the hybrid's own, since the model takes its mass and permittivity from the study in r²SCAN."], "caution": "Some of these results are doubtful; see the notes after them.", "structure": {"cell": {"a": 7.246, "b": 4.184, "c": 9.265, "beta": 108.86}, "sites": [["Ba", "2e", 0.1887, 0.25, 0.3819], ["Ba", "2e", 0.2033, 0.25, 0.9609], ["Ga", "2e", 0.5398, 0.25, 0.754], ["Ge", "2e", 0.6575, 0.25, 0.297], ["N", "2e", 0.8146, 0.25, 0.8281]], "relaxed_in": "r²SCAN+rVV10", "starting_structure": "a measured one from the Crystallography Open Database"}, "values": {"host_band_gap_eV": 0.38, "stable_charges": [1, 0], "further_charges_may_be_stable": true, "transition_levels": [{"charges": "+1/0", "above_valence_band_eV": 0.38, "below_conduction_band_eV": 0.0, "kind": "shallow donor"}]}, "ground_state": {"method": "r²SCAN+rVV10", "program": "our DFT code", "energy_above_hull_meV_per_atom": 0, "magnetic_order": "none"}, "notes_on_the_results": {"notes": ["Charges from +3 to +1 were calculated, in a supercell of 50 atoms whose images lie 10.6 Å apart. There, at one mean-value k-point, away from Γ, VASP relaxed four defect structures with PBEsol, and then, with r²SCAN+rVV10, the best at each charge that the defect held. A relaxation stops, often at its first step in the second functional, once it is predicted to gain under 4 meV more in the first or 8 meV in the second, and that gain is counted. One that runs out of steps may have up to 50 meV left. The size correction (after Kumagai and Oba) uses a static permittivity of 16 to 39 by axis, from our DFT code's perturbation theory with r²SCAN. That functional gives this crystal a direct gap of only 0.51 eV, so the permittivity is a rough one, from a coarse k-mesh that avoids the points of high symmetry.", "VASP then ran HSE06 on two of the defect's structures and on the perfect cell, with the atoms held. Those are the states that were stable in r²SCAN or might become so, and the hybrid hasn't tested any other charge. The valence-band top is the perfect cell's highest level, moved by r²SCAN's step from its k-point to the true top, and the gap of 0.4 eV is HSE06's by our DFT code.", "As the Fermi level rises through the gap, the defect's charge goes from +1 to 0. (+1/0) is shallow: no supercell had that charge, and a hydrogen-like model with a calculated band mass of 0.46 free-electron masses binds it by under 0.01 eV. No negative state was found to be stable in the gap.", "Counting from the valence-band top, the study from r²SCAN+rVV10's energies, in the same gap, has (+1/0) shallow, under 0.01 eV from the conduction-band bottom by a hydrogen-like model.", "At a charge of +1, its nearest Ga (at first 1.89 Å away) moves about 0.2 Å inwards.", "No run was made at a charge of 0, so a deeper state there isn't ruled out. No run was made at a negative charge, since the search stops where PBEsol shows no level of the defect's own for more electrons, so such a state isn't ruled out.", "In r²SCAN+rVV10 the crystal's bands meet or nearly do, so its step to the valence-band top is rough.", "The remaining notes are on the crystal's structure and ground state.", "In r²SCAN+rVV10, a gap as narrow as this crystal's is often half the real one, or less."]}, "run_times": {"this_property": ["Our DFT code, r²SCAN single point, 2 runs (10 atoms): 8 s (36 k-points) and 14 s (144 k-points) on 4 vCPUs (AMD EPYC).", "Our DFT code, r²SCAN single point with band energies (10 atoms, 96 k-points, bands at 160 k-points): 14 s on 16 vCPUs (AMD EPYC).", "Our DFT code, r²SCAN single point with band energies, 2 runs (10 atoms, 96 k-points): 13 s (bands at 15 k-points) and 14 s (bands at 22 k-points) on 4 vCPUs (AMD EPYC).", "Our DFT code, HSE06 single point with band energies, 4 runs (10 atoms, 70 k-points): from 3.0 min (bands at 2 k-points) to 6.0 min (bands at 14 k-points) on 16 vCPUs (AMD EPYC), summing to 18 min.", "Our DFT code, r²SCAN single point with band energies (10 atoms, 72 k-points, bands at 4 k-points): 13 s on 4 vCPUs (AMD EPYC).", "Our DFT code, r²SCAN DFPT permittivity and Born charges with their ground state (10 atoms, 36 k-points): 2.1 min on 16 vCPUs (AMD EPYC).", "Our DFT code, r²SCAN DFPT Γ-point phonons with their ground state (10 atoms, 36 k-points): 7.4 min on 16 vCPUs (AMD EPYC).", "pydefect, finite-size charge corrections, 8 runs: 2 to 3 s each on 4 vCPUs (AMD EPYC), summing to 18 s.", "Its runs, timed or not, include those on the perfect crystal, and the semilocal search for the defect's structures."]}}